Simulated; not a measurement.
{"formula": "La3PtTe2", "space_group": "I4/mmm", "property": "magnetic ground state among collinear orders", "method": {"name": "r²SCAN+rVV10", "program": "dft", "known_error": "On metals with no moment on V to Ni or in an f shell in our tests, it told rightly whether a magnet has a net moment or is an antiferromagnet in 4 of 7, gave moments to 7 of 18 that have no magnetic order, and made weak magnets' moments several times too large. Its competing phases and elements may have used any of our builds. Put on one zero, their energies agreed within 0.13 meV per atom in nine of ten, but about one magnetic run in fifty ended in another state."}, "notes": ["The moments are spins alone, and a site's is that within a sphere whose radius is about 0.4 of its atom's shortest bond.", "A label such as La1 counts that element's sites, in the structure's order.", "The polarisation is averaged over about 0.1 eV.", "The values leave out spin–orbit coupling."], "caution": "Some of these results are doubtful; see the notes after them.", "values": {"magnetic_order": "ferromagnetic", "kind_of_order_is_decided_in_this_method": false, "net_moment_μB_per_formula_unit": 0.2, "magnetisation_T": 0.012, "site_moments_μB": {"La1": 0.04}, "spin_polarisation_at_fermi_level_percent": 6, "list_of_orders": [{"order": "parallel spins", "energy_meV_per_magnetic_atom": 0}, {"order": "no moments", "energy_meV_per_magnetic_atom": 4.5}]}, "structure": {"cell": {"a": 4.54, "c": 18.695}, "sites": [["La", "2a", 0, 0, 0], ["La", "4e", 0, 0, 0.3533], ["Pt", "2b", 0, 0, 0.5], ["Te", "4e", 0, 0, 0.1741]], "relaxed_in": "r²SCAN+rVV10", "starting_structure": "a calculated one from the Alexandria database"}, "ground_state": {"method": "r²SCAN+rVV10", "program": "dft", "energy_above_hull_meV_per_atom": 71}, "notes_on_the_results": {"notes": ["By their coarse meshes of k-points, the list's energies can be several meV off.", "The magnetic order is undecided, since the lowest states are too close to rank with confidence. The values are for one of them. DFT often gives a metal weak moments that the real one lacks, so this one's may not be real.", "No state is clearly lower than this one, of those found from eight collinear starts. The list's distances and energies, per magnetic atom, are from rougher runs with fewer k-points, on the structure relaxed from parallel spins. With the full k-points, and relaxed only where that promised a gain, the best other state lies 0.3 meV per magnetic atom higher. Most of the moment lies outside the spheres of the atoms that count as magnetic, so these energies aren't couplings between those atoms' spins. One rougher run, whose opposed spins are slight within the atomic spheres, ended 0.7 meV per magnetic atom below parallel spins, and isn't counted among the other states. The atoms that count as magnetic here are 1/3 of the La.", "Its states at the Fermi level have no value with spin–orbit coupling, since the ground state and the further runs with it and without it don't all have the same net moment, which may or may not be the coupling's doing."]}}